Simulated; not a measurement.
{"formula": "Y6P5Se", "space_group": "C2/m", "property": "plasma frequency and Fermi velocity", "method": {"name": "r²SCAN", "program": "The DFT code and BoltzTraP2 26.3.1", "known_error": "In our tests on 28 metals, its plasma frequencies missed the measured ones by 13% in the median and were mostly too high, most of all in the magnets Fe and FeSn, at 1.7 and 2.6 times the measured."}, "notes": ["BoltzTraP2 interpolated the bands from 214 irreducible k-points. The sums over the Fermi surface are at 300 K, without spin–orbit coupling. The plasma frequency is Drude's, unscreened. All electrons are taken to have one mean free path λ, which isn't calculated. Correlations that make electrons heavier are left out."], "structure": {"cell": {"a": 6.977, "b": 12.073, "c": 6.972, "beta": 109.53}, "sites": [["Y", "4i", 0.2425, 0, 0.7554], ["Y", "8j", 0.2436, 0.1713, 0.245], ["P", "2a", 0, 0, 0], ["P", "4g", 0, 0.3357, 0], ["P", "4h", 0, 0.1669, 0.5], ["Se", "2d", 0, 0.5, 0.5]], "relaxed_in": "r²SCAN", "starting_structure": "a calculated one from the Alexandria database"}, "values": {"plasma_frequency_eV": 3.39, "rms_fermi_velocity_1e5_m_per_s": 7.91, "resistivity_times_mean_free_path_1e-16_ohm_m2": 34.3, "lowest_plasma_frequency_eV": 3.26, "highest_plasma_frequency_eV": 3.49, "resistivity_times_mean_free_path_along_best_axis_1e-16_ohm_m2": 31.8, "resistivity_times_mean_free_path_along_worst_axis_1e-16_ohm_m2": 37.1}, "ground_state": {"method": "r²SCAN", "program": "dft", "energy_above_hull_meV_per_atom": 0, "magnetic_order": "none"}, "notes_on_the_results": {"notes": ["The plasma frequency is 3.49 eV at 7° from the normal to the bc plane, 3.42 along b and 3.26 at 7° from c, with a root mean square of 3.39. On their own k-mesh, these sums have 0.16 states per eV and atom at the Fermi level.", "The resistivity times λ is 31.8 × 10⁻¹⁶ Ω m² at 9° from the normal to the bc plane, 34.4 along b and 37.1 at 9° from c, with a harmonic mean of 34.3."]}, "run_times": {"this_property": ["r²SCAN single point with band energies, 3 runs (12 atoms, 192 k-points): from 12 s (bands at 84 k-points) to 29 s (bands at 320 k-points) on 16 vCPUs (AMD EPYC), summing to 62 s.", "BoltzTraP2, band interpolation and Boltzmann transport, 2 runs (12 atoms, 3 bands): 6 s (84 irreducible k-points) and 7 s (214 irreducible k-points) on 4 vCPUs (AMD EPYC).", "Together these used 17 vCPU-minutes."]}}